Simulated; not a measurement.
{"formula": "LaY14Mg", "space_group": "Amm2", "property": "altermagnetism and spin splitting", "method": {"name": "r²SCAN", "program": "dft", "known_error": "Its classing of a given order agreed with a second analysis for all 137 antiferromagnets in our tests, so it is as sure as the calculated order and structure."}, "notes": ["These values belong to the calculated collinear order, which may well not be the real one, and another order would have others."], "caution": "The crystal's structure or ground state is in some doubt; see the notes after the results.", "structure": {"cell": {"a": 11.196, "b": 8.468, "c": 11.179}, "sites": [["La", "2a", 0, 0, 0], ["Y", "2b", 0.5, 0, -0.0003], ["Y", "2b", 0.5, 0, 0.5584], ["Y", "4c", 0.2505, 0, 0.2092], ["Y", "4c", 0.2561, 0, 0.7712], ["Y", "4d", 0, 0.2244, 0.2638], ["Y", "4e", 0.5, 0.2101, 0.2791], ["Y", "8f", 0.2452, 0.2094, 0.4913], ["Mg", "2a", 0, 0, 0.53]], "relaxed_in": "r²SCAN", "starting_structure": "a calculated one from the Alexandria database"}, "values": {"is_altermagnet": false, "largest_spin_moment_within_a_sphere_μB": 0.25}, "ground_state": {"method": "r²SCAN", "program": "dft", "energy_above_hull_meV_per_atom": 78, "magnetic_order": "antiferromagnetic"}, "notes_on_the_results": {"notes": ["In the calculated order, spins are parallel out to 5.46 Å, and opposed in all of the Y7–Y7 pairs at 5.49 Å and in none of the Y6–Y6 pairs at 5.63 Å. An element's sites are numbered as they come in the structure. The real crystal's pattern can be another.", "It isn't an altermagnet, since a translation takes one spin's atoms to the other's, which makes the two spins' bands the same at every k-point. None of the orders that were searched is one.", "The remaining notes are on the crystal's structure and ground state.", "Started from a learned potential's guess instead, DFT relaxes the crystal into another form, with space group Amm2 and 33.17 Å³ per atom, which is 54 meV per atom lower, and which the energy above the hull doesn't count.", "DFT often gives a metal weak moments that the real one lacks, so this one's may not be real."]}}